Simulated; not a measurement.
{"formula": "MgRhPd14", "space_group": "Amm2", "property": "Bader charges", "method": {"name": "r²SCAN, with Bader's analysis of the density", "program": "our DFT code", "known_error": "In our tests on over 100 crystals, our DFT code's and VASP's mean charges of an element differed by 0.01 e in the median, and by about 0.3 e at most, in perchlorates, where our DFT code's match a calculation with all the electrons."}, "notes": ["Sites are numbered by element in the order of the structure's list, and are given only where an element's atoms differ by 0.05 e or more.", "A Bader charge is not an oxidation state: in a salt it's usually smaller, and in an alloy it also counts how the atoms share the space.", "Our own script averages the atoms' charges, and gives any maximum of the density on a bond between two like atoms of a non-metal or metalloid to those atoms.", "Electrons between the atoms, as in an electride, count as an atom's unless the density has a maximum there.", "The remaining notes are on the crystal's structure and ground state.", "r²SCAN can give a metal moments that are too large, or that the real one lacks, and can choose the wrong order."], "caution": "The crystal's structure or ground state is in some doubt; see the notes after the results.", "values": {"mean_charges_e": {"Mg": 1.62, "Rh": -0.15, "Pd": -0.11}, "charges_of_unlike_sites_e": {"Pd1": -0.04, "Pd2": -0.01, "Pd3": -0.02, "Pd4": -0.13, "Pd5": -0.26, "Pd6": -0.01, "Pd7": -0.15}, "mean_basin_volumes_Å3": {"Mg": 5.2, "Rh": 16.4, "Pd": 15.6}}, "structure": {"cell": {"a": 9.064, "b": 5.528, "c": 9.555}, "sites": [["Mg", "2a", 0, 0, 0], ["Rh", "2a", 0, 0, 0.4992], ["Pd", "2b", 0.5, 0, 0.1657], ["Pd", "2b", 0.5, 0, 0.665], ["Pd", "4c", 0.2472, 0, 0.3339], ["Pd", "4c", 0.2497, 0, 0.8335], ["Pd", "4d", 0, 0.2501, 0.7513], ["Pd", "4e", 0.5, 0.2499, 0.9154], ["Pd", "8f", 0.2461, 0.2494, 0.5822]], "relaxed_in": "r²SCAN", "starting_structure": "a calculated one from the Alexandria database"}, "ground_state": {"method": "r²SCAN", "program": "our DFT code", "energy_above_hull_meV_per_atom": 37, "magnetic_order": "ferromagnetic"}, "notes_on_the_results": {"notes": ["The remaining notes are on the crystal's structure and ground state.", "The ground state leaves out spin–orbit coupling, which is strong on Rh, and can change or remove the moments, and with them the order and any gap."]}, "run_times": {"this_property": ["Our DFT code, r²SCAN single point with Bader charges (16 atoms, 1,008 k-points, spin-polarised): 7.2 min on 16 vCPUs (Intel Xeon)."]}}